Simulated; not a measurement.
{"formula": "RbTlBeF4", "space_group": "P2_1/m", "property": "spin–orbit splittings at the band edges", "method": {"name": "r²SCAN with spin–orbit coupling", "program": "dft", "known_error": "In our tests on 11 semiconductors with no atom heavier than tellurium, r²SCAN's split-off energies were typically 5% under the measured ones (in Carrier and Wei, arXiv:cond-mat/0403409), while its gaps are usually too narrow, and its spin splittings have had only one test against measurement (Sakano et al., arXiv:1205.3005)."}, "notes": ["The bands, and so the gap, were made self-consistent with spin–orbit coupling, with no atom moved.", "The crystal has an inversion, which with time reversal keeps every level twofold, so no band's spins are split.", "Coordinates of k are in the reciprocal axes of the conventional cell.", "The remaining notes are on the crystal's structure and ground state.", "Without spin–orbit coupling, the gap in r²SCAN of a halide of Tl or Pb is typically about 10% too narrow.", "With spin–orbit coupling a gap in r²SCAN is usually too narrow, so it needn't be nearer the real one than the gap without."], "structure": {"cell": {"a": 5.767, "b": 5.709, "c": 7.965, "beta": 105.98}, "sites": [["Rb", "2e", 0.2146, 0.25, 0.0228], ["Tl", "2e", 0.297, 0.25, 0.5545], ["Be", "2e", 0.8081, 0.25, 0.2317], ["F", "2e", 0.6029, 0.25, 0.321], ["F", "2e", 0.7067, 0.25, 0.0298], ["F", "4f", 0.0269, 0.5309, 0.7135]], "relaxed_in": "r²SCAN", "starting_structure": "a calculated one from the Alexandria database"}, "values": {"r²SCAN_gap_without_the_coupling_eV": 5.41, "r²SCAN_gap_with_the_coupling_eV": 5.21, "valence_top_at": "near k = (0.02, 0.31, 0.46)", "conduction_bottom_at": "near k = (0, 0.13, 0.5)", "valence_spin_splitting_meV": 0, "valence_spin_splitting_coefficient_α_eV_Å": 0, "conduction_spin_splitting_meV": 0, "conduction_spin_splitting_coefficient_α_eV_Å": 0}, "ground_state": {"method": "r²SCAN", "program": "dft", "energy_above_hull_meV_per_atom": 24, "magnetic_order": "none"}, "notes_on_the_results": {"notes": ["Without the coupling, neither edge is a threefold level that lies clear of the other bands, so no split-off energy is given."]}, "run_times": {"this_property": ["r²SCAN+SOC single point with band energies (14 atoms, 36 k-points, with a search for the band edges over many further k-points): 19 s on 16 vCPUs (Intel Xeon)."]}}